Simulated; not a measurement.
{"formula": "Ga3AlN4", "space_group": "Cm", "property": "infrared spectrum", "method": {"name": "r²SCAN, from the harmonic vibrations at Γ and the Born charges", "program": "dft", "known_error": "In our tests of r²SCAN on 200 measured infrared and Raman lines of 41 crystals, half of the frequencies were within 1.6% and nine in ten within 7%, soft ones worst, but no intensity was compared with a measurement."}, "notes": ["By symmetry, the optical modes are 14A′ + 7A″, seen in both Raman and infrared spectra.", "The lines are at their harmonic, transverse frequencies. Stability away from Γ wasn't calculated. Intensities are areas, averaged over directions and for a mole of the formula as it's written. A relative one has the largest as 100. Brackets give the direction of the field that is absorbed. Only the main shares of the kinetic energy are given. A line with no motion named may still stretch bonds.", "The remaining notes are on the crystal's structure and ground state.", "The gap in r²SCAN is typically 20 to 30% too narrow, by our tests."], "values": {"infrared_active_lines": 21, "strongest_line_cm-1": 556, "its_intensity_km_per_mol": 2185, "total_intensity_km_per_mol": 7485, "highest_polar_longitudinal_frequency_cm-1": 796, "lines": [{"frequency_cm-1": 152, "symmetry": "A″ (∥ b)", "relative_intensity": 0, "raman_active": true, "kinetic_energy": "Ga 86%"}, {"frequency_cm-1": 154, "symmetry": "A′ (⊥ b)", "relative_intensity": 0, "raman_active": true, "kinetic_energy": "Ga 84%"}, {"frequency_cm-1": 178, "symmetry": "A″ (∥ b)", "relative_intensity": 0, "raman_active": true, "kinetic_energy": "Ga 92%"}, {"frequency_cm-1": 185, "symmetry": "A′ (⊥ b)", "relative_intensity": 0, "raman_active": true, "kinetic_energy": "Ga 79%"}, {"frequency_cm-1": 199, "symmetry": "A′ (⊥ b)", "relative_intensity": 0, "raman_active": true, "kinetic_energy": "Ga 72%, Al 16%"}, {"frequency_cm-1": 248, "symmetry": "A″ (∥ b)", "relative_intensity": 0, "raman_active": true, "kinetic_energy": "Al 58%, N 23%, Ga 19%"}, {"frequency_cm-1": 343, "symmetry": "A′ (⊥ b)", "relative_intensity": 0, "raman_active": true, "kinetic_energy": "Ga 99%"}, {"frequency_cm-1": 417, "symmetry": "A′ (⊥ b)", "relative_intensity": 5, "raman_active": true, "kinetic_energy": "Ga 44%, Al 39%, N 17%"}, {"frequency_cm-1": 428, "symmetry": "A′ (⊥ b)", "relative_intensity": 5, "raman_active": true, "kinetic_energy": "Ga 42%, Al 40%, N 18%"}, {"frequency_cm-1": 556, "symmetry": "A′ (⊥ b)", "relative_intensity": 100, "raman_active": true, "kinetic_energy": "N 78%", "motion": "stretches Ga–N"}, {"frequency_cm-1": 566, "symmetry": "A″ (∥ b)", "relative_intensity": 67, "raman_active": true, "kinetic_energy": "N 86%", "motion": "stretches Ga–N"}, {"frequency_cm-1": 567, "symmetry": "A′ (⊥ b)", "relative_intensity": 44, "raman_active": true, "kinetic_energy": "N 86%", "motion": "stretches Ga–N"}, {"frequency_cm-1": 574, "symmetry": "A″ (∥ b)", "relative_intensity": 14, "raman_active": true, "kinetic_energy": "N 89%", "motion": "stretches Ga–N"}, {"frequency_cm-1": 591, "symmetry": "A′ (⊥ b)", "relative_intensity": 26, "raman_active": true, "kinetic_energy": "N 85%", "motion": "stretches Ga–N"}, {"frequency_cm-1": 603, "symmetry": "A″ (∥ b)", "relative_intensity": 2, "raman_active": true, "kinetic_energy": "N 91%", "motion": "stretches Ga–N"}, {"frequency_cm-1": 633, "symmetry": "A′ (⊥ b)", "relative_intensity": 34, "raman_active": true, "kinetic_energy": "N 72%, Al 26%", "motion": "stretches Al–N"}, {"frequency_cm-1": 649, "symmetry": "A′ (⊥ b)", "relative_intensity": 16, "raman_active": true, "kinetic_energy": "N 73%, Al 25%", "motion": "stretches Al–N and Ga–N"}, {"frequency_cm-1": 654, "symmetry": "A″ (∥ b)", "relative_intensity": 26, "raman_active": true, "kinetic_energy": "N 72%, Al 28%", "motion": "stretches Al–N"}, {"frequency_cm-1": 700, "symmetry": "A′ (⊥ b)", "relative_intensity": 0, "raman_active": true, "kinetic_energy": "N 99%", "motion": "stretches Ga–N"}, {"frequency_cm-1": 703, "symmetry": "A′ (⊥ b)", "relative_intensity": 1, "raman_active": true, "kinetic_energy": "N 99%", "motion": "stretches Ga–N"}, {"frequency_cm-1": 712, "symmetry": "A′ (⊥ b)", "relative_intensity": 1, "raman_active": true, "kinetic_energy": "N 98%", "motion": "stretches Al–N and Ga–N"}]}, "structure": {"cell": {"a": 11.647, "b": 3.164, "c": 5.477, "beta": 118.05}, "sites": [["Ga", "2a", 0, 0, 0], ["Ga", "2a", 0.2487, 0, 0.5817], ["Ga", "2a", 0.498, 0, 0.4964], ["Al", "2a", 0.7482, 0, 0.0808], ["N", "2a", 0.1908, 0, 0.1837], ["N", "2a", 0.4379, 0, 0.7712], ["N", "2a", 0.6879, 0, 0.6937], ["N", "2a", 0.9332, 0, 0.2651]], "relaxed_in": "r²SCAN", "starting_structure": "an ordered model of a disordered alloy, made by putting other elements into a structure from the Materials Project or the Crystallography Open Database and relaxing it with the learned potential PET-OMat"}, "ground_state": {"method": "r²SCAN", "program": "dft", "energy_above_hull_meV_per_atom": 4, "magnetic_order": "none"}, "notes_on_the_results": {"notes": ["The Born charges, as means over directions and each element's atoms, are 2.65 for Ga, 2.64 for Al and −2.64 for N."]}, "run_times": {"this_property": ["r²SCAN DFPT Γ-point phonons, permittivity and Born charges with their ground state (8 atoms, 200 k-points, further k-points of its own for the field's response): 19 s on 16 vCPUs (AMD EPYC)."]}}